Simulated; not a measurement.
{"formula": "TlBa2BiO6", "space_group": "C2/m", "property": "band gap", "method": {"name": "HSE06, without phonons or spin–orbit coupling, but for the values that name the coupling", "program": "dft", "known_error": "In our tests on 27 semiconductors to which it gave under 1 eV, HSE06 missed the measured gap by 0.2 eV on average."}, "notes": ["The change that spin–orbit coupling makes to the gap is from HSE06 made self-consistent with it."], "structure": {"cell": {"a": 10.481, "b": 6.056, "c": 6.142, "beta": 125.51}, "sites": [["Tl", "2a", 0, 0, 0], ["Ba", "4i", 0.2495, 0, 0.7449], ["Bi", "2d", 0, 0.5, 0.5], ["O", "4i", 0.2573, 0, 0.1905], ["O", "8j", 0.037, 0.2568, 0.2971]], "relaxed_in": "r²SCAN", "starting_structure": "a calculated one, made by putting other elements into a structure from the Materials Project or the Crystallography Open Database and relaxing it with the learned potential PET-OMat"}, "values": {"band_gap_eV": 0.54, "gap_type": "direct", "valence_top_at": "Γ", "conduction_bottom_at": "Γ", "least_direct_gap_eV": 0.54, "band_gap_with_spin_orbit_eV": 0.52, "least_direct_gap_with_spin_orbit_eV": 0.52}, "ground_state": {"method": "r²SCAN", "program": "dft", "energy_above_hull_meV_per_atom": 0, "band_gap_eV": 0.28, "band_gap_with_spin_orbit_eV": 0.26, "magnetic_order": "none"}, "notes_on_the_results": {"notes": ["The coupling changes the ground state's gap by at most a third, and on average narrows its direct gaps by under a third of the least one, so the bands are taken not to be inverted by it."]}, "run_times": {"this_property": ["HSE06 single point with band energies, 4 runs (10 atoms): from 18 s (105 k-points, bands at 6 k-points) to 27 s (105 k-points, bands at 5 k-points) on 16 vCPUs (AMD EPYC), summing to 87 s.", "HSE06+SOC single point (10 atoms, 75 k-points): 59 s on 16 vCPUs (AMD EPYC).", "HSE06+SOC single point with band energies (10 atoms, 75 k-points, bands at 5 k-points): 2.1 min on 16 vCPUs (AMD EPYC).", "Together these used 73 vCPU-minutes."]}}